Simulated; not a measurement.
{"formula": "Ba3HfSn2O9", "space_group": "P-3m1", "property": "Seebeck coefficient against doping and temperature", "of": {"carriers": "electrons"}, "method": {"name": "Boltzmann equation at a constant relaxation time, on r²SCAN's bands with spin–orbit coupling", "program": "The DFT code and BoltzTraP2 26.3.1", "known_error": "In our only tests with gaps over 1 eV in r²SCAN, on three oxides and TiCoSb, whose gaps reach 2.2 eV, it fell short of all 14 measured coefficients, typically by a third."}, "notes": ["BoltzTraP2 interpolated the bands from 166 k-points that symmetry leaves distinct, and misses further points near the edges by about 2 meV.", "Each mass is that of one parabolic band with as many electrons and the same conductivity or Seebeck coefficient.", "The values without an axis are for grains of all orientations side by side.", "While one sign of carrier conducts, the coefficient depends on how the relaxation time changes with energy, and not on its length. The second set of values has scattering in proportion to the density of states, which in doped crystals missed measurements by more, nearly always falling short, and sometimes had the wrong sign.", "The highest power factor is sought among the dopings of 10¹⁷ to 10²¹ per cm³ that give the coefficient the carriers' own sign, and leave the Fermi level within 0.5 eV of the gap.", "Doping only moves the Fermi level in the static crystal's bands, which is crude at 10²¹ per cm³. Phonon drag and polarons are left out, and whether the crystal can be so doped or so heated isn't calculated.", "The remaining notes are on the crystal's structure and ground state.", "The gap in r²SCAN is typically 20 to 30% too narrow, by our tests."], "caution": "Some of these results are doubtful; see the notes after them.", "values": {"net_doping_per_cm3": [1e+18, 1e+19, 1e+20, 1e+21], "seebeck_coefficient_microvolt_per_K": {"300 K": [-347, -164, -46, null], "600 K": [-438, -245, -89, null], "900 K": [-492, -297, -124, null]}, "seebeck_coefficient_with_scattering_by_density_of_states_microvolt_per_K": {"300 K": [-298, -123, -25, null], "600 K": [-387, -197, -53, null], "900 K": [-438, -244, -79, null]}, "seebeck_coefficient_by_axis_microvolt_per_K": {"a": {"300 K": [-348, -164, -47, null], "600 K": [-439, -246, -90, null], "900 K": [-494, -299, -127, null]}, "c": {"300 K": [-346, -162, -44, null], "600 K": [-435, -242, -84, null], "900 K": [-487, -291, -117, null]}}, "conductivity_over_relaxation_time_1e18_per_ohm_m_s": {"300 K": [0.086, 0.85, 7.7, null], "600 K": [0.083, 0.82, 7.6, null], "900 K": [0.079, 0.79, 7.3, null]}, "conductivity_over_relaxation_time_by_axis_1e18_per_ohm_m_s": {"a": {"300 K": [0.093, 0.92, 8.5, null], "600 K": [0.09, 0.89, 8.3, null], "900 K": [0.087, 0.86, 8.1, null]}, "c": {"300 K": [0.073, 0.71, 6.2, null], "600 K": [0.069, 0.68, 6.0, null], "900 K": [0.065, 0.64, 5.8, null]}}, "fermi_level_above_the_conduction_band_bottom_eV": {"300 K": [-0.04, 0.04, 0.23, null], "600 K": [-0.13, 0.0, 0.22, null], "900 K": [-0.25, -0.06, 0.2, null]}, "conductivity_mass_in_electron_masses": {"300 K": [0.33, 0.33, 0.36, null], "600 K": [0.34, 0.34, 0.37, null], "900 K": [0.36, 0.36, 0.38, null]}, "seebeck_mass_in_electron_masses": {"300 K": [0.32, 0.32, 0.33, null], "600 K": [0.32, 0.33, 0.34, null], "900 K": [0.33, 0.33, 0.34, null]}, "highest_power_factor_over_relaxation_time_1e10_W_per_m_K2_s": {"300 K": 2.3, "600 K": 6.4, "900 K": 11}, "doping_at_that_power_factor_per_cm3": {"300 K": 2e+19, "600 K": 4e+19, "900 K": 8e+19}, "seebeck_coefficient_at_that_power_factor_microvolt_per_K": {"300 K": -130, "600 K": -135, "900 K": -139}, "gap_of_these_bands_eV": 3.37}, "structure": {"cell": {"a": 5.862, "c": 7.181}, "sites": [["Ba", "1a", 0, 0, 0], ["Ba", "2d", "1/3", "2/3", 0.3303], ["Hf", "1b", 0, 0, 0.5], ["Sn", "2d", "1/3", "2/3", 0.833], ["O", "3e", 0.5, 0, 0], ["O", "6i", 0.1671, 0.8329, 0.6673]], "relaxed_in": "r²SCAN", "starting_structure": "a calculated one from the Alexandria database"}, "ground_state": {"method": "r²SCAN", "program": "dft", "energy_above_hull_meV_per_atom": 0, "magnetic_order": "none"}, "notes_on_the_results": {"notes": ["The bands have a gap of 3.37 eV, against a gap of 3.37 eV without spin–orbit coupling.", "Within 0.3 eV of their bottom, the conduction bands have minima at Γ (one valley).", "A null Seebeck coefficient at one doping is where the Fermi level would lie over 0.5 eV beyond the gap, which wasn't calculated."]}, "run_times": {"this_property": ["r²SCAN+SOC single point with band energies, 3 runs (15 atoms, 4×4×4 k-mesh): from 11 s (bands at 16 k-points) to 54 s (bands at 155 k-points) on 16 vCPUs (Intel Xeon), summing to 96 s.", "BoltzTraP2, band interpolation and Boltzmann transport (15 atoms, 15 bands, 166 irreducible k-points): 5 s on 4 vCPUs (AMD EPYC).", "BoltzTraP2, band interpolation and search for valleys (15 atoms, 15 bands, 166 irreducible k-points): 3 s on 4 vCPUs (AMD EPYC).", "Together these used 26 vCPU-minutes."]}}